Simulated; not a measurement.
{"formula": "HgN2Br2", "space_group": "C2/m", "property": "orbital make-up of the electronic states", "method": {"name": "r²SCAN+rVV10, with Löwdin's projections of the states", "program": "our DFT code", "known_error": "In our tests on 61 crystals, our DFT code and VASP agreed within 0.05 eV on a centre and 1 point on a share nine times in ten, but another choice of orbitals often changes a share by 10 to 60% of itself, and typically moves a centre by 0.1 eV, or by 0.3 for an early metal's d and 0.7 for a metal's p."}, "notes": ["Our DFT code projects the states on free atoms' orbitals, made orthogonal by Löwdin's method, and our own script averages over energy, so counts and shares are approximate.", "A shell's centre is the mean energy of the middle 80% of its filled states, over all its element's atoms, and its marks are the means around their 10% and 90% points. Its count includes its share of the bonds, so a formally empty shell has one too.", "What a shell has below the lowest energy that is counted, as in the 2s bands of N, O and F, is left out, so its count can be short.", "Energies are from the valence-band top, and states are counted down to −12 eV, or −17 for Hg 5d. A shell may have gaps between its marks, so its centre is a mean and needn't be a level. Weight in a distant band can pull a mark far out, and the centre too.", "The shares of the highest filled and the lowest empty state are means over any states that are degenerate with them. Those within 0.3 eV can differ, since a flatter band nearby can outweigh that state.", "These states are calculated without spin–orbit coupling, which would split Br 4p and Hg 5d.", "The remaining notes are on the crystal's structure and ground state.", "In a crystal of molecules, the gap in r²SCAN+rVV10 was typically 35 to 45% narrower than by G₀W₀ in our tests."], "caution": "Some of these results are doubtful; see the notes after them.", "structure": {"cell": {"a": 6.597, "b": 4.731, "c": 9.647, "beta": 65.93}, "sites": [["Hg", "2a", 0, 0, 0], ["N", "4i", 0.0685, 0, 0.5181], ["Br", "4i", 0.3968, 0, 0.8178]], "relaxed_in": "r²SCAN+rVV10", "starting_structure": "a calculated one from the Alexandria database"}, "values": {"filled_shells": {"Hg 5d": {"electrons_per_atom": 9.9, "centre_eV": -5.51, "lower_mark_eV": -6.2, "upper_mark_eV": -4.5}, "N 2p": {"electrons_per_atom": 3.0, "centre_eV": -4.64, "lower_mark_eV": -6.4, "upper_mark_eV": -3.4}, "Br 4p": {"electrons_per_atom": 5.5, "centre_eV": -1.37, "lower_mark_eV": -3.9, "upper_mark_eV": -0.3}}, "shares_within_0.3_eV_of_the_valence_band_top_percent": {"Br 4p": 88, "Hg 5d": 9, "the rest": 3}, "shares_within_0.3_eV_of_the_conduction_band_bottom_percent": {"Br 4p": 41, "Hg 5d": 3, "N 2p": 1, "the rest": 55}, "shares_of_the_highest_filled_state_percent": {"Br 4p": 88, "Hg 5d": 9, "the rest": 3}, "shares_of_the_lowest_empty_state_percent": {"Br 4p": 40, "Hg 5d": 2, "N 2p": 2, "the rest": 55}}, "ground_state": {"method": "r²SCAN+rVV10", "program": "our DFT code", "energy_above_hull_meV_per_atom": 10, "magnetic_order": "none"}, "notes_on_the_results": {"notes": ["The rest of the states lies in shells that aren't named, such as most elements' outer s, or in no orbital, as between the atoms. At the conduction-band bottom it is so large that the named shells are a poor description. Most metals' empty p shells aren't projected on, so their neighbours' counts and shares take in part of that weight.", "The remaining notes are on the crystal's structure and ground state.", "The crystal's relaxation moved far from the starting structure."]}, "run_times": {"this_property": ["Our DFT code, r²SCAN+rVV10 single point with density of states (5 atoms, 7×7×7 k-mesh, 15×15×15 k-mesh for the density of states): 46 s on 16 vCPUs (Intel Xeon)."]}}